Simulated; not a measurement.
{"formula": "TaNbNi14", "space_group": "P4/mmm", "property": "Bader charges", "method": {"name": "r²SCAN, with Bader's analysis of the density", "program": "our DFT code", "known_error": "In our tests on over 100 crystals, our DFT code's and VASP's mean charges of an element differed by 0.01 e in the median, and by about 0.3 e at most, in perchlorates, where our DFT code's match a calculation with all the electrons."}, "notes": ["Sites are numbered by element in the order of the structure's list, and are given only where an element's atoms differ by 0.05 e or more.", "A Bader charge is not an oxidation state: in a salt it's usually smaller, and in an alloy it also counts how the atoms share the space.", "Our own script averages the atoms' charges, and gives any maximum of the density on a bond between two like atoms of a non-metal or metalloid to those atoms.", "Electrons between the atoms, as in an electride, count as an atom's unless the density has a maximum there.", "The values leave out spin–orbit coupling.", "The remaining notes are on the crystal's structure and ground state.", "r²SCAN can give a metal moments that are too large, or that the real one lacks, and can choose the wrong order."], "caution": "The crystal's structure or ground state is in some doubt; see the notes after the results.", "values": {"mean_charges_e": {"Ta": 1.36, "Nb": 1.29, "Ni": -0.19}, "charges_of_unlike_sites_e": {"Ni1": 0.05, "Ni2": 0.05, "Ni3": -0.03, "Ni4": -0.42, "Ni5": -0.23}, "mean_basin_volumes_Å3": {"Ta": 12.2, "Nb": 11.9, "Ni": 11.2}}, "structure": {"cell": {"a": 5.066, "c": 7.045}, "sites": [["Ta", "1a", 0, 0, 0], ["Nb", "1c", 0.5, 0.5, 0], ["Ni", "1b", 0, 0, 0.5], ["Ni", "1d", 0.5, 0.5, 0.5], ["Ni", "2e", 0, 0.5, 0.5], ["Ni", "2f", 0, 0.5, 0], ["Ni", "8r", 0.2498, 0.2498, 0.2586]], "relaxed_in": "r²SCAN", "starting_structure": "a calculated one from the Alexandria database"}, "ground_state": {"method": "r²SCAN", "program": "our DFT code", "energy_above_hull_meV_per_atom": 33, "magnetic_order": "ferromagnetic", "kind_of_order_is_decided_in_this_method": false}, "notes_on_the_results": {"notes": ["The remaining notes are on the crystal's structure and ground state.", "The magnetic order is undecided, since no other order was obtained on this structure.", "A distortion to a lower symmetry shifts atoms by up to 0.01 Å, which is averaged out in the structure that is given."]}, "run_times": {"this_property": ["Our DFT code, r²SCAN single point with Bader charges (16 atoms, 1,176 k-points, spin-polarised): 2.6 min on 16 vCPUs (Intel Xeon)."]}}